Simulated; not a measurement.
{"formula": "Tl3AgMn2Cl8", "space_group": "P-3m1", "property": "effective masses", "method": {"name": "r²SCAN+U+rVV10 without spin–orbit coupling or phonons, as the bare bands' conductivity masses, averaged over each edge's carriers at 300 K", "program": "The DFT code and BoltzTraP2 26.3.1", "known_error": "We have no test on magnets, whose masses depend strongly on the functional and the U."}, "notes": ["A carrier's mass is the harmonic mean over directions.", "The distance to the next band is the least at one k-point, among the states within 0.1 eV of the edge.", "The masses are averaged over magnetic domains.", "Spin–orbit coupling on its heavy atoms can change the masses markedly.", "The moments are held in their order, which a real crystal may have lost at 300 K. Another order, even of nearly the same energy, can halve or double a heavy mass.", "These masses can depend strongly on the U, and with the same U two codes differed by a quarter in one of our tests. Real carriers in such a crystal may hop as small polarons, which are left out.", "The remaining notes are on the crystal's structure and ground state.", "In our tests on five chlorides and bromides, the gap in r²SCAN with a U was up to 1.5 eV too narrow.", "With spin–orbit coupling a gap in r²SCAN+U+rVV10 is usually too narrow, so it needn't be nearer the real one than the gap without.", "r²SCAN+U+rVV10 can choose the wrong magnetic order, or give one to a crystal that really has none."], "caution": "The crystal's structure or ground state is in some doubt; see the notes after the results.", "values": {"electron_mass_mₑ": 1.3, "electron_masses_by_direction_mₑ": {"in the ab plane": 1.7, "along c": 0.86}, "electron_density_of_states_mass_mₑ": 3.5, "effective_density_of_conduction_states_at_300_K_per_cm3": 1.6e+20, "distance_to_the_next_conduction_band_of_its_spin_eV": 0.03, "hole_mass_mₑ": 3.0, "hole_masses_by_direction_mₑ": {"in the ab plane": 2.0, "along c": 47}, "hole_density_of_states_mass_mₑ": 4.9, "effective_density_of_valence_states_at_300_K_per_cm3": 2.7e+20, "distance_to_the_next_valence_band_of_its_spin_eV": 0.18}, "structure": {"cell": {"a": 7.098, "c": 9.047}, "sites": [["Tl", "1a", 0, 0, 0], ["Tl", "2d", "1/3", "2/3", 0.396], ["Ag", "1b", 0, 0, 0.5], ["Mn", "2d", "1/3", "2/3", 0.8154], ["Cl", "2d", "1/3", "2/3", 0.0701], ["Cl", "6i", 0.1624, 0.8376, 0.6973]], "relaxed_in": "r²SCAN+U+rVV10 (U = 1.7 eV on Mn)", "starting_structure": "a calculated one from the Alexandria database"}, "ground_state": {"method": "r²SCAN+U+rVV10", "program": "dft", "energy_above_hull_meV_per_atom": 90, "magnetic_order": "antiferromagnetic"}, "notes_on_the_results": {"notes": ["The magnetic cell is twice as large as the crystal's primitive cell. That folds the bands, so the next band can be the same one, brought from another wavevector.", "The remaining notes are on the crystal's structure and ground state.", "The ground state's band edges weren't searched for again with spin–orbit coupling, so its gap with that may be too wide."]}, "run_times": {"this_property": ["r²SCAN+U+rVV10 single point with band energies, 8 runs (28 atoms, 72 k-points, spin-polarised): from 66 s (bands at 26 k-points) to 3.6 min (bands at 160 k-points) on 16 vCPUs, summing to 19 min.", "BoltzTraP2, band interpolation and Boltzmann transport (28 atoms, 18 bands, 574 irreducible k-points): 18 s on 4 vCPUs (AMD EPYC).", "Together these used 5.2 vCPU-hours."]}}